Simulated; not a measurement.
{"formula": "C28H26N4O10S2", "space_group": "P-1", "property": "refractive index and optical absorption", "method": {"name": "r²SCAN+rVV10 by independent particles, moved to HSE06's gap, without excitons, local fields, phonons or spin–orbit coupling", "program": "dft", "known_error": "In our tests on three crystals of molecules or rare-gas atoms the refractive index was 6 to 9% too high, partly because their relaxed cells are denser than the measured ones."}, "notes": ["Local fields, which are strong in a molecule or a molecular ion, would lower the index most along its bonds, and can halve the birefringence, though they hardly changed a carbonate's.", "The onsets rest on HSE06's gap, which is too narrow in such crystals, and leave out excitons, which lower a real edge and so take back much of that error, or reverse it. In our two tests, that gap lay 0.3 and 0.4 eV above the measured edge of absorption.", "Coordinates of k are in the reciprocal axes of the conventional cell.", "The remaining notes are on the crystal's structure and ground state.", "In a crystal of molecules, the gap in r²SCAN+rVV10 was typically 35 to 45% narrower than by G₀W₀ in our tests."], "structure": {"cell": {"a": 5.484, "b": 7.868, "c": 15.741, "alpha": 81.38, "beta": 86.98, "gamma": 77.84}, "sites": [["C", "2i", 0.0018, 0.0201, 0.2684], ["C", "2i", 0.1253, 0.0698, 0.1939], ["C", "2i", 0.1551, 0.1672, 0.993], ["C", "2i", 0.1935, 0.6838, 0.8416], ["C", "2i", 0.1813, 0.2695, 0.065], ["C", "2i", 0.2255, 0.8754, 0.7095], ["C", "2i", 0.2568, 0.5607, 0.527], ["C", "2i", 0.3262, 0.7276, 0.7677], ["C", "2i", 0.3109, 0.3541, 0.6628], ["C", "2i", 0.3311, 0.1993, 0.9172], ["C", "2i", 0.3434, 0.9218, 0.6271], ["C", "2i", 0.3417, 0.6327, 0.4482], ["C", "2i", 0.3802, 0.0533, 0.4973], ["C", "2i", 0.4136, 0.4278, 0.5792], ["H", "2i", 0.0354, 0.799, 0.0308], ["H", "2i", 0.083, 0.9005, 0.3088], ["H", "2i", 0.0672, 0.6048, 0.5492], ["H", "2i", 0.0861, 0.5941, 0.219], ["H", "2i", 0.1226, 0.4106, 0.0478], ["H", "2i", 0.1961, 0.0264, 0.0162], ["H", "2i", 0.2607, 0.5671, 0.8869], ["H", "2i", 0.2171, 0.7348, 0.4085], ["H", "2i", 0.3044, 0.9964, 0.1744], ["H", "2i", 0.2905, 0.6199, 0.1471], ["H", "2i", 0.3742, 0.2435, 0.0851], ["H", "2i", 0.3972, 0.1993, 0.7723], ["H", "2i", 0.5053, 0.6418, 0.7574], ["O", "2i", 0.0884, 0.3952, 0.6814], ["O", "2i", 0.1785, 0.5429, 0.1714], ["O", "2i", 0.3123, 0.1194, 0.8542], ["O", "2i", 0.4809, 0.2969, 0.9219], ["O", "2i", 0.4763, 0.2449, 0.7127], ["N", "2i", 0.0307, 0.2178, 0.1413], ["N", "2i", 0.2271, 0.0402, 0.566], ["S", "2i", 0.3496, 0.1789, 0.3978]], "relaxed_in": "r²SCAN+rVV10", "starting_structure": "a measured one from the Crystallography Open Database"}, "values": {"refractive_index_at_long_wavelengths": 1.92, "electronic_permittivity": 3.67, "refractive_index_at_589_nm": 2.12, "refractive_index_at_589_nm_by_polarisation": {"at 33° from b": 1.6, "at 47° from a": 1.95, "at 35° from c": 2.68}, "birefringence_at_long_wavelengths": 0.668, "birefringence_at_589_nm": 1.08, "abbe_number": null, "onset_of_direct_absorption_at_1_per_μm_eV": 2.63, "onset_above_band_gap_eV": 0.0, "onset_of_direct_absorption_at_10_per_μm_eV": 2.64, "direct_absorption_at_589_nm_per_μm": 0, "efficiency_of_an_ideal_solar_cell_0.5_μm_thick_by_direct_absorption_percent": 10.0}, "ground_state": {"method": "r²SCAN+rVV10", "program": "dft", "energy_above_hull_meV_per_atom": 201, "magnetic_order": "none"}, "notes_on_the_results": {"notes": ["Every transition is moved up by 0.59 eV, which makes the least direct gap 2.63 eV, as in HSE06. That is also its band gap.", "The transition across r²SCAN+rVV10's least direct gap, at the zone-boundary point k = (0.5, 0.5, 0.5), is allowed: its Kane energy 2|p|²/m is 1.30 eV, as a mean over polarisations.", "Some polarisation reaches 1 per μm at 2.63 eV, and at 3.21 eV all of them do, a spread of 0.58 eV. The first polarisation lies at 39° from c and the last at 36° from b, 62° apart.", "Up to 10 eV, the mean ε₂, smoothed by 0.1 eV, has 6 peaks, of which the lowest in energy and the most prominent are 5.4 at 2.8 eV, 1.6 at 3.7 eV, 2.5 at 6.1 eV and 2.2 at 7.6 eV.", "The mean index rises by 0.5196 from 656 to 486 nm, for an Abbe number of 2.2, which doesn't count, since the crystal absorbs at or near those wavelengths.", "Sunlight (AM1.5G) offers 4.7 mA/cm² above the band gap of 2.63 eV, of which a film 500 nm thick on a mirror, with no reflection at its front, absorbs 4.7. With only the radiative loss of a perfect absorber with that gap, a film's efficiency would be 10.0%.", "The remaining notes are on the crystal's structure and ground state.", "Its volume ends 6% smaller than in the measured structure from which it began. The calculation leaves out thermal and zero-point expansion."]}, "run_times": {"this_property": ["HSE06 single point with band energies (70 atoms, 18 k-points, bands at 6 k-points): 63 s on 32 vCPUs (Intel Xeon).", "r²SCAN+rVV10 single point with independent-particle optics (70 atoms, 30 k-points, 278 bands, k·p interpolation between the k-points): 1.9 min on 16 vCPUs (Intel Xeon).", "r²SCAN+rVV10 single point with independent-particle optics (70 atoms, 30 k-points, 1 k-point for the optics, 90 empty bands): 67 s on 16 vCPUs (Intel Xeon).", "Together these used 81 vCPU-minutes."]}}